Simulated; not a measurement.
{"formula": "NiRh5", "space_group": "Pmmm", "property": "plasma frequency and Fermi velocity", "method": {"name": "r²SCAN", "program": "The DFT code and BoltzTraP2 26.3.1", "known_error": "In our tests on 28 metals, its plasma frequencies missed the measured ones by 13% in the median and were mostly too high, most of all in the magnets Fe and FeSn, at 1.7 and 2.6 times the measured."}, "notes": ["BoltzTraP2 interpolated the bands from 4050 irreducible k-points. The sums over the Fermi surface are at 300 K, without spin–orbit coupling. The plasma frequency is Drude's, unscreened. All electrons are taken to have one mean free path λ, which isn't calculated. Correlations that make electrons heavier are left out.", "These are the figures of the magnetic order that is given, and can change much with that order.", "The remaining notes are on the crystal's structure and ground state.", "r²SCAN can give a metal moments that are too large, or that the real one lacks, and can choose the wrong order."], "values": {"plasma_frequency_eV": 5.24, "rms_fermi_velocity_1e5_m_per_s": 3.4, "resistivity_times_mean_free_path_1e-16_ohm_m2": 6.71, "lowest_plasma_frequency_eV": 3.88, "highest_plasma_frequency_eV": 6.75, "resistivity_times_mean_free_path_along_best_axis_1e-16_ohm_m2": 4.51, "resistivity_times_mean_free_path_along_worst_axis_1e-16_ohm_m2": 10.9}, "structure": {"cell": {"a": 2.672, "b": 3.757, "c": 7.953}, "sites": [["Ni", "1a", 0, 0, 0], ["Rh", "1h", 0.5, 0.5, 0.5], ["Rh", "2q", 0, 0, 0.3276], ["Rh", "2t", 0.5, 0.5, 0.1606]], "relaxed_in": "r²SCAN", "starting_structure": "a calculated one from the Alexandria database"}, "ground_state": {"method": "r²SCAN", "program": "dft", "energy_above_hull_meV_per_atom": 25, "magnetic_order": "antiferromagnetic"}, "notes_on_the_results": {"notes": ["The plasma frequency is 6.75 eV along a, 4.68 along b and 3.88 along c, with a root mean square of 5.24. On their own k-mesh, these sums have 1.21 states per eV and atom at the Fermi level.", "The resistivity times λ is 4.51 × 10⁻¹⁶ Ω m² along a, 7.47 along b and 10.9 along c, with a harmonic mean of 6.71."]}, "run_times": {"this_property": ["r²SCAN single point with band energies, 25 runs (12 atoms, 560 k-points, spin-polarised): from 26 s (bands at 338 k-points) to 93 s (bands at 309 k-points) on 16 vCPUs, summing to 25 min.", "BoltzTraP2, band interpolation and Boltzmann transport, 4 runs (12 atoms, 42 bands): from 9 s (100 irreducible k-points) to 36 s (1,547 irreducible k-points) on 4 vCPUs (AMD EPYC), summing to 75 s.", "BoltzTraP2, band interpolation and Boltzmann transport (12 atoms, 42 bands, 4,050 irreducible k-points): 65 s on 32 vCPUs (AMD EPYC).", "Together these used 7.2 vCPU-hours."]}}